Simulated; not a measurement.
{"formula": "Fe5O3F7", "space_group": "P1", "property": "magnetic ground state among collinear orders", "method": {"name": "r²SCAN+U (U = 2.5 eV on Fe)", "program": "dft", "known_error": "On oxides and halides with a U in our tests, it told rightly whether a magnet has a net moment or is an antiferromagnet in 158 of 184, missed measured ordered moments by 0.3 μB on average, and gave an order to 10 of 11 that really have none. Its competing phases and elements may have used any of our builds. Put on one zero, their energies agreed within 0.13 meV per atom in nine of ten, but about one magnetic run in fifty ended in another state."}, "notes": ["The moments are spins alone, and a site's is that within a sphere whose radius is about 0.4 of its atom's shortest bond.", "A label such as Fe1 counts that element's sites, in the structure's order.", "In our tests on five chlorides and bromides, the gap in r²SCAN with a U was up to 1.5 eV too narrow. We have tested no fluoride, whose gap may be several eV too narrow."], "caution": "Some of these results are doubtful; see the notes after them.", "values": {"magnetic_order": "ferrimagnetic", "kind_of_order_is_decided_in_this_method": true, "net_moment_μB_per_formula_unit": 0.0, "site_moments_μB": {"Fe1": 3.33, "Fe2": 3.34, "Fe3": -3.84, "Fe4": -3.91, "Fe5": -3.35, "Fe6": -3.33, "Fe7": -3.92, "Fe8": 3.83, "Fe9": 3.86, "Fe10": 3.93, "O1": 0.26, "O2": 0.26, "O4": -0.26, "O5": -0.23, "F3": -0.05, "F8": -0.07, "F9": -0.07, "F11": 0.07, "F12": 0.05}, "list_of_orders": [{"order": "the ground state's order (spins opposed in none of the Fe6–Fe7 pairs at 3.00 Å, none of the Fe3–Fe4 pairs at 3.05 Å, none of the Fe4–Fe7 pairs at 3.10 Å, all of the Fe6–Fe8 pairs at 3.37 Å, all of the Fe3–Fe9 pairs at 3.47 Å, all of the Fe7–Fe8 pairs at 3.54 Å and all at 3.70 Å)", "energy_meV_per_magnetic_atom": -122}, {"order": "spins opposed in none of the Fe6–Fe7 pairs at 3.00 Å, all of the Fe3–Fe4 pairs at 3.05 Å, none of the Fe4–Fe7 pairs at 3.10 Å, all of the Fe6–Fe8 pairs at 3.37 Å, all of the Fe3–Fe9 pairs at 3.47 Å, all of the Fe7–Fe8 pairs at 3.54 Å and all at 3.70 Å", "energy_meV_per_magnetic_atom": -120}, {"order": "spins opposed in none of the Fe6–Fe7 pairs at 3.00 Å, none of the Fe3–Fe4 pairs at 3.05 Å, all of the Fe4–Fe7 pairs at 3.10 Å, all of the Fe6–Fe8 pairs at 3.37 Å, all of the Fe3–Fe9 pairs at 3.47 Å, all of the Fe7–Fe8 pairs at 3.54 Å and all at 3.70 Å", "energy_meV_per_magnetic_atom": -119}, {"order": "parallel spins", "energy_meV_per_magnetic_atom": 0}]}, "structure": {"cell": {"a": 4.7, "b": 4.7, "c": 15.573, "alpha": 89.67, "beta": 90.06, "gamma": 90}, "sites": [["Fe", "1a", 0, 0, 0], ["Fe", "1a", 0.0006, 0.9938, 0.2077], ["Fe", "1a", 0.44, 0.5037, 0.9143], ["Fe", "1a", 0.4508, 0.5466, 0.1088], ["Fe", "1a", 0.4528, 0.5036, 0.7068], ["Fe", "1a", 0.4461, 0.4979, 0.4994], ["Fe", "1a", 0.4735, 0.5253, 0.307], ["Fe", "1a", 0.9419, 0.0668, 0.4138], ["Fe", "1a", 0.9941, 0.048, 0.8074], ["Fe", "1a", 0.9936, 0.046, 0.6083], ["O", "1a", 0.1493, 0.2147, 0.5078], ["O", "1a", 0.1586, 0.2122, 0.7074], ["O", "1a", 0.1724, 0.2211, 0.9003], ["O", "1a", 0.2879, 0.7071, 0.0082], ["O", "1a", 0.2934, 0.7049, 0.2091], ["O", "1a", 0.6604, 0.3323, 0.397], ["F", "1a", 0.1653, 0.2292, 0.3119], ["F", "1a", 0.1911, 0.2167, 0.1063], ["F", "1a", 0.2491, 0.7416, 0.3972], ["F", "1a", 0.2571, 0.7204, 0.6045], ["F", "1a", 0.267, 0.7201, 0.8118], ["F", "1a", 0.6672, 0.3169, 0.8132], ["F", "1a", 0.6651, 0.3072, 0.6053], ["F", "1a", 0.6776, 0.3127, 0.0084], ["F", "1a", 0.6824, 0.315, 0.2061], ["F", "1a", 0.7627, 0.8053, 0.8949], ["F", "1a", 0.7575, 0.8232, 0.5077], ["F", "1a", 0.7677, 0.8182, 0.7055], ["F", "1a", 0.7679, 0.8308, 0.3134], ["F", "1a", 0.7812, 0.8062, 0.1053]], "relaxed_in": "r²SCAN+U (U = 2.5 eV on Fe)", "starting_structure": "a calculated one from the Materials Project"}, "ground_state": {"method": "r²SCAN+U", "program": "dft", "energy_above_hull_meV_per_atom": 36}, "notes_on_the_results": {"notes": ["By their coarse meshes of k-points, the list's energies can be several meV off.", "Its opposed Fe moments are equal, as in an antiferromagnet, and it counts as ferrimagnetic only because no symmetry relates their sites. Spins are parallel out to 3.24 Å, and opposed in all of the Fe2–Fe4 pairs at 3.36 Å and in all of the Fe6–Fe8 pairs at 3.37 Å. The pairs that F bridges at over 140° are Fe–F–Fe at 3.94 Å (143°) and 4.01 Å (147°), all opposed.", "This is the lowest state found from 60 collinear starts. The list's distances and energies, per Fe, are from rougher runs with fewer k-points, on the structure relaxed from parallel spins. With the two compared states relaxed and with the full k-points, this state lies 130 meV per Fe below parallel spins. The list leaves out further states, from −119 up.", "The electrons with a U may settle in several states, and this is the lowest that a search found in this cell."]}}